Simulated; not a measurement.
{"formula": "Sr2CoO2Cl2", "space_group": "I4/mmm", "property": "refractive index and optical absorption", "method": {"name": "r²SCAN+U by independent particles, moved to HSE06's gap, without excitons, local fields, phonons or spin–orbit coupling", "program": "dft", "known_error": "We have no test on magnets, and in our tests on 54 other crystals with direct gaps over 1.2 eV, it missed the refractive index measured below the gap by 3% on average."}, "notes": ["In a magnet one shift for all transitions is crude, and those within an ion's own shell, which colour many such crystals, are missing.", "The onsets share the error of HSE06's gap. In our tests on 44 magnetic insulators of 3d metals, HSE06 missed the measured gap, mostly an edge of absorption, by 0.7 eV on average, and was usually too wide.", "The remaining notes are on the crystal's structure and ground state.", "In our tests on oxides, the gap in r²SCAN with a U missed measured ones by 0.5 eV on average, and was about as often too wide as too narrow.", "r²SCAN+U can choose the wrong magnetic order, or give one to a crystal that really has none."], "caution": "Some of these results are doubtful; see the notes after them.", "values": {"refractive_index_at_long_wavelengths": 1.86, "electronic_permittivity": 3.46, "refractive_index_at_589_nm": 1.89, "refractive_index_at_589_nm_by_polarisation": {"across c": 1.91, "along c": 1.87}, "birefringence_at_long_wavelengths": 0.029, "birefringence_at_589_nm": 0.038, "abbe_number": 38, "onset_of_direct_absorption_at_1_per_μm_eV": 4.22, "onset_above_band_gap_eV": 0.14, "onset_of_direct_absorption_at_10_per_μm_eV": 5.12, "direct_absorption_at_589_nm_per_μm": 0, "efficiency_of_an_ideal_solar_cell_0.5_μm_thick_by_direct_absorption_percent": 0.0}, "structure": {"cell": {"a": 4.057, "c": 15.214}, "sites": [["Sr", "4e", 0, 0, 0.3927], ["Co", "2a", 0, 0, 0], ["O", "4c", 0, 0.5, 0], ["Cl", "4e", 0, 0, 0.1799]], "relaxed_in": "r²SCAN+U (U = 2.3 eV on Co)", "starting_structure": "a calculated one from the Materials Project"}, "ground_state": {"method": "r²SCAN+U", "program": "dft", "energy_above_hull_meV_per_atom": 0, "magnetic_order": "antiferromagnetic"}, "notes_on_the_results": {"notes": ["Every transition is moved up by 1.24 eV, which makes the least direct gap 4.22 eV, as in HSE06. The band gap in HSE06 is 4.08 eV, and without phonons nothing is absorbed between the two.", "The transition across r²SCAN+U's least direct gap is weak: its Kane energy 2|p|²/m is 0.21 eV, as a mean over polarisations (0.31 across c and 0.00 along c). The first transition at that point whose mean Kane energy is 1 eV or more lies 0.91 eV higher.", "Some polarisation reaches 1 per μm at 4.22 eV, but from 4.77 to 5.08 eV none does, and only at 6.26 eV do they all. By axis, it is first reached at 4.22 eV across c and 6.26 eV along c. In between, the strongest absorption falls back to 0.09 per μm, at 5.00 eV.", "Up to 11 eV, the mean ε₂, smoothed, has peaks of 1.9 at 5.3 eV, 1.4 at 6.9 eV, 4.4 at 8.8 eV and 5.5 at 9.8 eV.", "A weaker band lies below the main absorption, and the onset at 1 per μm may be either's."]}, "run_times": {"this_property": ["HSE06 single point with band energies (14 atoms, 36 k-points, bands at 4 k-points, spin-polarised): 29 s on 16 vCPUs (AMD EPYC).", "r²SCAN+U single point with independent-particle optics, 2 runs (14 atoms, 160 k-points, spin-polarised): 20 s (1 k-point for the optics, 55 empty bands) and 4.8 min (80 empty bands) on 16 vCPUs (AMD EPYC).", "Together these used 90 vCPU-minutes."]}}